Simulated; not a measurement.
{"formula": "K3La3HfSe8", "space_group": "R-3m", "property": "effective masses", "method": {"name": "r²SCAN+rVV10 without spin–orbit coupling or phonons, as the bare bands' conductivity masses, averaged over each edge's carriers at 300 K", "program": "The DFT code and BoltzTraP2 26.3.1", "known_error": "In our tests against HSE06 with spin–orbit coupling, r²SCAN's mean masses were 8% off for the electrons of 12 semiconductors and 13% off for the holes of nine, which were mostly too light."}, "notes": ["A carrier's mass is the harmonic mean over directions.", "The distance to the next band is the least at one k-point, among the states within 0.1 eV of the edge.", "Spin–orbit coupling splits a degenerate valence top, and can make the holes' density-of-states mass lighter.", "The remaining notes are on the crystal's structure and ground state.", "The gap in r²SCAN+rVV10 is typically 20 to 30% too narrow, by our tests.", "With spin–orbit coupling a gap in r²SCAN+rVV10 is usually too narrow, so it needn't be nearer the real one than the gap without."], "structure": {"cell": {"a": 8.575, "c": 22.942}, "sites": [["K", "9d", 0.5, 0, 0.5], ["La", "9e", 0.5, 0, 0], ["Hf", "3a", 0, 0, 0], ["Se", "6c", 0, 0, 0.2607], ["Se", "18h", 0.1512, 0.8488, 0.0668]], "relaxed_in": "r²SCAN+rVV10", "starting_structure": "a calculated one from the Alexandria database"}, "values": {"electron_mass_mₑ": 0.68, "electron_masses_by_direction_mₑ": {"in the ab plane": 0.5, "along c": 2.4}, "electron_density_of_states_mass_mₑ": 0.78, "effective_density_of_conduction_states_at_300_K_per_cm3": 1.7e+19, "conduction_bottom_at": "Γ", "distance_to_the_next_conduction_band_eV": 0.33, "hole_mass_mₑ": 1.1, "hole_masses_by_direction_mₑ": {"in the ab plane": 0.77, "along c": 6.2}, "hole_density_of_states_mass_mₑ": 2.2, "effective_density_of_valence_states_at_300_K_per_cm3": 7.9e+19, "valence_top_at": "Γ", "distance_to_the_next_valence_band_eV": 0.0}, "ground_state": {"method": "r²SCAN+rVV10", "program": "dft", "energy_above_hull_meV_per_atom": 29, "magnetic_order": "none"}, "notes_on_the_results": {"notes": ["Two bands meet at the valence top, to within 5 meV."]}, "run_times": {"this_property": ["r²SCAN+rVV10 single point with band energies, 6 runs (15 atoms, 25 k-points): from 11 s (bands at 19 k-points) to 2.0 min (bands at 320 k-points) on 16 vCPUs (Intel Xeon), summing to 4.8 min.", "BoltzTraP2, band interpolation and Boltzmann transport (15 atoms, 9 bands, 428 irreducible k-points): 16 s on 4 vCPUs (AMD EPYC).", "Together these used 77 vCPU-minutes."]}}